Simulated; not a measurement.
{"formula": "SrPdAl", "space_group": "Pbcm", "property": "relaxed structure and formation energy", "method": {"name": "r²SCAN", "program": "dft", "known_error": "On alloys and other crystals with few anions or none in our tests, it missed measured formation enthalpies by 0.05 eV per atom and volumes by 1.5% on average. Its competing phases and elements may have used any of our builds. Put on one zero, their energies agreed within 0.13 meV per atom in nine of ten, but about one magnetic run in fifty ended in another state."}, "notes": ["A learned potential took the relaxation's first steps, and DFT finished it. No distortion of lower symmetry was looked for, except any that an order of spins or orbitals brings, so the crystal may be unstable against one.", "The hull is built from a list of measured and predicted phases of these elements, in the same method. Most of those were relaxed by a learned potential and then loosely by DFT, which in a few left the potential's cell as it was.", "In our tests the cohesive energies of 22 transition metals missed by 0.4 eV per atom on average, and a compound carries its elements' errors in proportion.", "The states at the Fermi level are averaged over about 0.1 eV.", "The formation energy is relative to fcc Sr (ferromagnetic in r²SCAN, unlike the real metal; the moments lower that metal by about 8 meV per Sr atom), fcc Pd (ferromagnetic in r²SCAN, unlike the real metal; the moments lower that metal by about 10 meV per Pd atom) and fcc Al."], "caution": "Some of these results are doubtful; see the notes after them.", "structure": {"cell": {"a": 6.09, "b": 7.95, "c": 5.726}, "sites": [["Sr", "4d", 0.1379, 0.0944, 0.25], ["Pd", "4d", 0.3792, 0.4791, 0.25], ["Al", "4c", 0.5913, 0.25, 0]], "relaxed_in": "r²SCAN", "before_relaxation": {"source": "a calculated one, made by putting other elements into a structure from the Materials Project or the Crystallography Open Database and relaxing it with the learned potential PET-OMat", "space_group": "Pbcm", "cell": {"a": 6.161, "b": 7.939, "c": 5.787}, "sites": [["Sr", "4d", 0.1395, 0.0922, 0.25], ["Pd", "4d", 0.3756, 0.4789, 0.25], ["Al", "4c", 0.5899, 0.25, 0]]}}, "values": {"formation_energy_eV_per_atom": -0.667, "energy_above_hull_meV_per_atom": 13, "cohesive_energy_eV_per_atom": 3.83, "band_gap_eV": 0.0, "states_at_fermi_level_per_eV_per_atom": 0.41, "unenhanced_sommerfeld_coefficient_mJ_per_K2_per_mol_of_atoms": 0.96, "density_g_per_cm3": 5.3, "volume_Å3_per_atom": 23.1, "magnetic_order": "none", "dimensions_of_bonding": 3, "is_polar": false, "nearest_neighbours_Å": {"Pd–Al": 2.59, "Sr–Pd": 3.08}, "neighbours": {"Sr": "5 Pd at 3.08 to 3.39 Å, 6 Al (2 at 3.35, 2 at 3.50 and 2 at 3.83 Å) and 4 Sr (2 at 3.64 and 2 at 3.78 Å)", "Pd": "4 Al (2 at 2.59 and 2 at 2.65 Å), 5 Sr at 3.08 to 3.39 Å and 2 Pd at 3.24 Å", "Al": "4 Pd (2 at 2.59 and 2 at 2.65 Å), 2 Al at 2.86 Å and 6 Sr (2 at 3.35, 2 at 3.50 and 2 at 3.83 Å)"}, "lowest_mixture_of_other_formulas": [{"formula": "Sr2Pd2Al", "space_group": "C2/c", "share_of_atoms": 0.556, "formation_energy_eV_per_atom": -0.692, "structure_is_by_analogy": true}, {"formula": "SrPdAl2", "space_group": "Cmcm", "share_of_atoms": 0.444, "formation_energy_eV_per_atom": -0.665, "structure_is_by_analogy": true}], "energy_above_that_mixture_meV_per_atom": 13}, "notes_on_the_results": {"notes": ["The Sr₂Pd₂Al in the mixture lies 5 meV per atom below a measured form, which is in space group Fdd2 (COD 1561386).", "Learned potentials relaxed some other structures of this formula and put them higher, and DFT didn't calculate them, so one may still be lower. The nearest is in space group Pnma, and is estimated to lie about 30 meV per atom higher.", "The relaxed crystal is itself among the listed phases, one built by analogy with a form of CaPdAl.", "No lower state came from starting with parallel spins."]}, "run_times": {"relaxation_and_ground_state": ["The learned potential PET-MAD, first guess at the structure, which DFT may not use (12 atoms): 15 s on 4 vCPUs (AMD EPYC).", "r²SCAN single point, 5 runs (12 atoms): from 7 s (120 k-points, light settings) to 25 s (120 k-points, spin-polarised, light settings) on 4 vCPUs, summing to 82 s.", "r²SCAN relaxation (12 atoms, 144 k-points, 6 steps): 41 s on 4 vCPUs (Intel Xeon 6975P-C).", "r²SCAN single point with band energies (12 atoms, 160 k-points, bands at 170 k-points): 21 s on 4 vCPUs (Intel Xeon 6975P-C).", "Together these used 11 vCPU-minutes."]}}